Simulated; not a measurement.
{"layers_of": "SiH3", "formula": "SiH3", "series": "Only the coverage changes.", "face": "tetragonal MoSi₂(112)", "about": "Part of a network of reactions for the thermal atomic layer deposition of MoSi2 on itself. The slab was cut from the crystal at rev-vdW-DF2's lattice (a = 3.215, c = 7.867 Å), and is 8.3 Å thick, with its lowest 57% of atoms held and Si outermost. In rev-vdW-DF2 it had the lowest surface energy of 19 endings of 9 low-index faces that aren't polar, each in its smallest cell, at chemical potentials midway between those of the film's equilibria with its two neighbouring solids. In rev-vdW-DF2's tests of this slab with Cl, CO and an adatom, a finer k-mesh than the energies' moved an energy of adsorption by up to 0.02 eV (1.8%), a wider cell (where the site was the same) by 0.03 eV (2.3%), and more held layers by 0.09 eV (7.4%), where the percentages are of those energies' mean size. Its outer atoms shift off their symmetric places, in patterns that lie within 0.02 eV a cell of one another. The film is taken to be this form of the crystal, though it may grow in another, or be amorphous.", "method": "Plane-wave PAW DFT in our DFT code. rev-vdW-DF2 made the structures and vibrations, from starts that learned potentials proposed, and r²SCAN+rVV10, optB88-vdW and RPBE are single points on those structures. optB88-vdW is close kin to rev-vdW-DF2, so their agreement shows little. RPBE has no dispersion, so it binds large fragments too weakly, to the slab and to each other. A star marks what is adsorbed. Energies are electronic, with no zero-point energy unless they say so. PET-MAD ran with D3 dispersion. The slab is Mo24Si60, with its lowest 48 atoms held, in a cell of 1.24 nm² by 25 Å, with a dipole correction. Its k-mesh is 2×2 shifted for structures and 3×3 for energies, which are extrapolated from a Gaussian smearing of 0.2 eV. Each energy had a search for lower electronic states. rev-vdW-DF2's also tested for a magnet, and the other methods have spin only where it found one. Each layer is the lowest that was found with every copy whole and touching the slab, and with no atom of the slab over about 1.8 Å from its site. It has to repeat with the cell, so an order that doesn't fit is missed. Copies may not come within bonding distance, of about 1.25 single bonds, except by metal, Si or B atoms, or as bare P. Nothing here tests a layer against breaking up, or against a compound of the film.", "known_errors": ["Against 9 binding energies of H, O and small molecules on Ru, Rh and Ir, derived from measurements, the mean absolute error was 0.33 eV (29% of the mean size) in rev-vdW-DF2, 0.49 (43%) in r²SCAN+rVV10, 0.33 (29%) in optB88-vdW and 0.29 (25%) in RPBE. In rev-vdW-DF2, all of them were too strong. RPBE's error is mostly that of NH₃ and two alkanes, which it binds too weakly or not at all. In rev-vdW-DF2, 7 differences between them of over 0.2 eV (0.61 on average) were 25% off, and 100% had the right sign. So rev-vdW-DF2 missed our pass mark (0.2 eV and 25%, with differences under 50% off and 85% right in sign). Trends between faces are barely tested. No measured case had a halogen, a precursor or a large ligand, or was on Mo or a compound.", "Against the 7 densest layers seen in vacuum on Ru and Rh, the mean absolute error was 0.10 of a layer (17% of the mean size) in rev-vdW-DF2, 0.14 (23%) in r²SCAN+rVV10, 0.10 (17%) in optB88-vdW and 0.08 (14%) in RPBE. Ours end where one more molecule binds by under 30 kT, partly at assumed temperatures, and Cl's and Br's were 56% and 31% too dense in rev-vdW-DF2, though slow sticking may limit the measured ones. Against 2 measured falls of binding with coverage on Ru, the mean absolute error was 0.18 eV (41% of the mean size) in rev-vdW-DF2, 0.15 (34%) in r²SCAN+rVV10, 0.18 (40%) in optB88-vdW and 0.07 (16%) in RPBE. So rev-vdW-DF2 met our pass mark (20% in the layers, and 0.2 eV and 50% in the falls). No measured case was of a large ligand, or on Mo or a compound.", "For 42 random fragments and faces, a search twice as long from another seed differed by 0.010 eV a copy on average over 216 counts (4% of their mean change with coverage), and 0.24 at worst, where no atom of the slab had moved by over 0.8 Å. Where one had, it was 0.037 eV a copy on average over 69 counts (11% of their mean change with coverage), and 0.23 at worst.", "In 54 random cases with no spin in the narrower cells, VASP's r²SCAN+rVV10 gave the changes in a copy's mean energy with coverage within 0.011 eV of this program's on average (2.4% of their mean size), and 0.05 eV at worst."], "search": "At each count the learned potential PET-MAD began 80 to 96 relaxations, of ordered and random arrangements and of changes to the lowest. Another learned potential also ranked the lowest, with short anneals. DFT relaxed up to 4 of each count, and a lower one may exist.", "reaction": "SiH4(g) → SiH3* + 0.5 H2(g)", "how_to_read": "A further copy's energy is the mean for those added since the row before. Structures have z from the clean slab's highest atom, and leave out H. Distances between copies leave out H. Only the last listed copy vibrates, with everything else still, and it needn't be a typical one.", "clean_face_in_rev-vdW-DF2": {"sides_Å": [[12.86, 0.0], [-3.22, 9.64]], "repeats_of_its_smallest_cell": 6, "work_function_eV": 4.58, "highest_atoms_Å": "Si 4.80 4.79 -1.60; Si 8.02 1.57 -1.60; Si 11.23 4.79 -1.60; Si 1.59 1.57 -1.60; Si 1.59 8.00 -1.60; Si 8.01 8.00 -1.60; Mo 7.24 4.02 -1.16; Mo 10.45 0.81 -1.16; Mo 0.81 4.02 -1.16; Mo 4.02 0.81 -1.16; Mo 4.02 7.24 -1.16; Mo -2.41 7.24 -1.16; Si 6.43 6.37 -0.47; Si 9.65 3.15 -0.47; Si 0.00 6.37 -0.47; Si 3.22 3.15 -0.47; Si 3.21 9.58 -0.47; Si 9.64 9.58 -0.47; Si 5.81 2.31 0.00; Si 5.81 8.74 0.00; Si -0.62 2.31 0.00; Si -0.62 8.74 0.00; Si 2.60 5.52 0.00; Si 9.03 5.52 0.00"}, "layers": [{"copies": 1, "per_nm²": 0.8, "each_further_copy_eV": {"rev-vdW-DF2": -0.78, "r²SCAN+rVV10": -0.85, "optB88-vdW": -0.8, "RPBE": -0.51, "range": "0.34 eV, 46% of their mean size (0.07 eV without RPBE)", "signs": "agree"}, "in_rev-vdW-DF2": {"copies_by_their_bonds": {"Si to 1 Si": 1}, "bonds_to_the_slab_Å": {"Si–Si": "2.35"}, "mean_bader_charge_e": 0.05, "work_function_eV": 4.63, "largest_move_of_a_slab_atom_Å": 0.14, "the_last_copy's_wavenumbers_cm-1": "51 60 108 282 468 478 829 904 906 2124 2138 2142", "structure_Å": "Si 9.03 5.68 2.48"}}, {"copies": 3, "per_nm²": 2.4, "each_further_copy_eV": {"rev-vdW-DF2": -0.72, "r²SCAN+rVV10": -0.73, "optB88-vdW": -0.75, "RPBE": -0.41, "range": "0.34 eV, 52% of their mean size (0.03 eV without RPBE)", "signs": "agree"}, "mean_of_all_copies_eV": {"rev-vdW-DF2": -0.74, "r²SCAN+rVV10": -0.77, "optB88-vdW": -0.77, "RPBE": -0.44}, "in_rev-vdW-DF2": {"copies_by_their_bonds": {"Si to 1 Si": 3}, "bonds_to_the_slab_Å": {"Si–Si": "2.35 to 2.36"}, "to_the_nearest_other_copy_Å": "4.78 to 4.82", "mean_bader_charge_e": 0.05, "work_function_eV": 4.75, "largest_move_of_a_slab_atom_Å": 0.16, "the_last_copy's_wavenumbers_cm-1": "55 67 116 279 462 476 824 903 904 2123 2139 2144", "structure_Å": "Si -0.68 2.62 2.47; Si 5.84 2.58 2.46; Si -0.63 8.72 2.51"}}, {"copies": 4, "per_nm²": 3.2, "each_further_copy_eV": {"rev-vdW-DF2": -0.65, "r²SCAN+rVV10": -0.64, "optB88-vdW": -0.69, "RPBE": -0.3, "range": "0.39 eV, 68% of their mean size (0.05 eV without RPBE)", "signs": "agree"}, "mean_of_all_copies_eV": {"rev-vdW-DF2": -0.72, "r²SCAN+rVV10": -0.74, "optB88-vdW": -0.75, "RPBE": -0.41}, "in_rev-vdW-DF2": {"copies_by_their_bonds": {"Si to 1 Si": 4}, "bonds_to_the_slab_Å": {"Si–Si": "2.36"}, "to_the_nearest_other_copy_Å": "4.80", "mean_bader_charge_e": 0.06, "work_function_eV": 4.81, "largest_move_of_a_slab_atom_Å": 0.16, "the_last_copy's_wavenumbers_cm-1": "56 63 115 278 463 475 823 901 903 2122 2137 2144", "structure_Å": "Si 8.98 5.92 2.45; Si 2.55 5.92 2.45; Si -0.59 2.29 2.51; Si 5.84 2.29 2.51"}}, {"copies": 6, "per_nm²": 4.8, "each_further_copy_eV": {"rev-vdW-DF2": -0.6, "r²SCAN+rVV10": -0.63, "optB88-vdW": -0.57, "RPBE": -0.03, "range": "0.60 eV, 131% of their mean size (0.06 eV without RPBE)", "signs": "too near zero to tell"}, "mean_of_all_copies_eV": {"rev-vdW-DF2": -0.68, "r²SCAN+rVV10": -0.7, "optB88-vdW": -0.69, "RPBE": -0.28}, "in_rev-vdW-DF2": {"copies_by_their_bonds": {"Si to 1 Si": 5, "H to 1 Si; Si to 1 Mo and 2 Si": 1}, "bonds_to_the_slab_Å": {"H–Si": "1.67", "Si–Mo": "2.50", "Si–Si": "2.36 to 2.83"}, "to_the_nearest_other_copy_Å": "3.34 to 4.56", "mean_bader_charge_e": -0.02, "work_function_eV": 4.8, "largest_move_of_a_slab_atom_Å": 0.33, "the_last_copy_is_bonded": "Si to 1 Si", "the_last_copy's_wavenumbers_cm-1": "79 116 155 267 478 491 831 894 904 2117 2135 2140", "structure_Å": "Si 7.39 4.19 1.42; Si 2.53 5.81 2.49; Si -0.97 8.55 2.52; Si -0.70 2.63 2.49; Si 5.97 8.81 2.48; Si 5.18 1.94 2.51"}}, {"copies": 7, "per_nm²": 5.6, "each_further_copy_eV": {"rev-vdW-DF2": -0.04, "r²SCAN+rVV10": -0.14, "optB88-vdW": 0.04, "RPBE": 0.8, "range": "0.94 eV, 369% of their mean size (0.18 eV without RPBE)", "signs": "differ"}, "mean_of_all_copies_eV": {"rev-vdW-DF2": -0.59, "r²SCAN+rVV10": -0.62, "optB88-vdW": -0.58, "RPBE": -0.13}, "in_rev-vdW-DF2": {"copies_by_their_bonds": {"Si to 1 Si": 5, "Si to 1 Mo and 2 Si": 1, "H to 1 Si; Si to 1 Mo and 1 Si": 1}, "bonds_to_the_slab_Å": {"H–Si": "1.65", "Si–Mo": "2.51 to 2.65", "Si–Si": "2.36 to 2.89"}, "to_the_nearest_other_copy_Å": "3.20 to 4.37", "mean_bader_charge_e": -0.04, "work_function_eV": 4.79, "largest_move_of_a_slab_atom_Å": 0.34, "the_last_copy_is_bonded": "Si to 1 Si", "the_last_copy's_wavenumbers_cm-1": "87 147 250 263 438 479 827 888 924 2101 2145 2163", "structure_Å": "Si -0.75 2.29 2.53; Si 2.70 5.75 2.50; Si 3.39 1.43 1.47; Si 6.90 3.78 1.40; Si 5.74 8.84 2.53; Si -0.63 8.00 2.50; Si 8.94 5.98 2.49"}}, {"copies": 8, "per_nm²": 6.5, "each_further_copy_eV": {"rev-vdW-DF2": 0.07, "r²SCAN+rVV10": -0.03, "optB88-vdW": 0.19, "RPBE": 1.03, "range": "1.06 eV, 321% of their mean size (0.22 eV without RPBE)", "signs": "too near zero to tell"}, "mean_of_all_copies_eV": {"rev-vdW-DF2": -0.51, "r²SCAN+rVV10": -0.55, "optB88-vdW": -0.49, "RPBE": 0.02}, "in_rev-vdW-DF2": {"copies_by_their_bonds": {"Si to 1 Si": 5, "Si to 1 Mo and 2 Si": 2, "H to 1 Si; Si to 1 Mo and 1 Si": 1}, "bonds_to_the_slab_Å": {"H–Si": "1.64", "Si–Mo": "2.52 to 2.64", "Si–Si": "2.37 to 2.88"}, "to_the_nearest_other_copy_Å": "3.18 to 3.91", "mean_bader_charge_e": -0.05, "work_function_eV": 4.82, "largest_move_of_a_slab_atom_Å": 0.4, "the_last_copy_is_bonded": "Si to 1 Si", "the_last_copy's_wavenumbers_cm-1": "104 149 272 291 473 516 829 903 912 2136 2153 2154", "structure_Å": "Si 9.70 7.84 1.41; Si -0.10 8.94 2.51; Si 5.50 2.60 2.49; Si 3.58 7.75 1.51; Si 2.28 4.86 2.49; Si -0.87 2.80 2.44; Si 9.88 0.67 1.36; Si 8.65 4.92 2.53"}}, {"copies": 9, "per_nm²": 7.3, "each_further_copy_eV": {"rev-vdW-DF2": 0.17, "r²SCAN+rVV10": 0.23, "optB88-vdW": 0.2, "RPBE": 0.94, "range": "0.77 eV, 200% of their mean size (0.06 eV without RPBE)", "signs": "agree"}, "mean_of_all_copies_eV": {"rev-vdW-DF2": -0.43, "r²SCAN+rVV10": -0.46, "optB88-vdW": -0.41, "RPBE": 0.12}, "in_rev-vdW-DF2": {"copies_by_their_bonds": {"Si to 1 Si": 6, "Si to 1 Mo and 2 Si": 3}, "bonds_to_the_slab_Å": {"Si–Mo": "2.58 to 2.60", "Si–Si": "2.37 to 2.76"}, "to_the_nearest_other_copy_Å": "3.22 to 3.81", "mean_bader_charge_e": -0.01, "work_function_eV": 4.92, "largest_move_of_a_slab_atom_Å": 0.47, "the_last_copy_is_bonded": "Si to 1 Si", "the_last_copy's_wavenumbers_cm-1": "118 154 274 342 463 523 819 903 917 2137 2156 2162", "structure_Å": "Si 6.07 8.73 2.59; Si 3.15 1.36 1.28; Si -0.03 8.04 2.53; Si 9.92 4.65 2.40; Si 2.77 5.46 2.61; Si -0.31 2.05 2.64; Si 9.41 7.69 1.23; Si 6.38 4.58 1.32; Si 6.48 1.56 2.49"}}, {"copies": 10, "per_nm²": 8.1, "mean_of_all_copies_eV": {"rev-vdW-DF2": -0.33, "r²SCAN+rVV10": -0.36, "optB88-vdW": -0.3, "RPBE": 0.25}, "in_rev-vdW-DF2": {"copies_by_their_bonds": {"Si to 1 Si": 6, "Si to 1 Mo and 2 Si": 3, "H to 1 Si; Si to 1 Mo and 2 Si": 1}, "bonds_to_the_slab_Å": {"H–Si": "1.83", "Si–Mo": "2.52 to 2.58", "Si–Si": "2.38 to 2.84"}, "to_the_nearest_other_copy_Å": "3.16 to 3.73", "mean_bader_charge_e": -0.03, "work_function_eV": 4.95, "largest_move_of_a_slab_atom_Å": 0.99, "the_last_copy_is_bonded": "Si to 1 Si", "the_last_copy's_wavenumbers_cm-1": "137 141 263 301 480 486 823 886 921 2139 2159 2182", "structure_Å": "Si 6.45 4.55 1.23; Si 3.53 5.29 2.94; Si 6.51 1.64 2.48; Si 9.44 4.99 2.70; Si 0.09 8.13 2.62; Si 3.13 1.36 1.20; Si 0.54 4.56 1.32; Si 5.67 8.43 2.59; Si 9.61 7.86 1.28; Si 11.98 1.85 2.57"}}, {"copies": 12, "per_nm²": 9.7, "mean_of_all_copies_eV": {"rev-vdW-DF2": -0.18, "r²SCAN+rVV10": -0.22, "optB88-vdW": -0.12, "RPBE": 0.44}, "in_rev-vdW-DF2": {"copies_by_their_bonds": {"Si to 1 Mo and 2 Si": 6, "Si to 1 Si": 6}, "bonds_to_the_slab_Å": {"Si–Mo": "2.52", "Si–Si": "2.49 to 2.63"}, "to_the_nearest_other_copy_Å": "3.10", "mean_bader_charge_e": -0.09, "work_function_eV": 4.79, "largest_move_of_a_slab_atom_Å": 0.57, "the_last_copy_is_bonded": "Si to 1 Si", "the_last_copy's_wavenumbers_cm-1": "141 181 236 339 513 535 849 909 927 2137 2157 2167", "structure_Å": "Si 3.16 1.31 1.20; Si 3.16 7.74 1.20; Si 9.58 7.74 1.20; Si -0.05 4.53 1.20; Si -0.02 1.86 2.79; Si 9.62 5.07 2.79; Si 6.40 1.86 2.79; Si 3.19 5.07 2.79; Si 6.40 8.29 2.79; Si 6.37 4.53 1.20; Si 9.59 1.31 1.20; Si -0.03 8.29 2.79"}}], "denser_layers": "With 13 copies DFT's relaxations left no such layer: a copy broke up (4 starts). So the last row is where the search ended, and a real layer may saturate before or after it.", "whether_the_methods_agree_on_further_copies": {"margin_eV": 0.05, "on_each_member's_sign": {"agree": 4, "disagree": 1, "too_close_to_tell": 2}, "on_each_pair's_order": {"agree": 19, "disagree": 1, "too_close_to_tell": 1}}, "doubts": ["Some of these results are doubtful; see the notes after them."], "notes_on_the_results": {"doubts": ["With 10 in the cell, atoms of the slab move by up to 1.0 Å, which the listed structures don't show. So those energies include a lifting of atoms or a rebuilding of the face, which wasn't searched for itself. They can lie several eV a cell above the lowest, so no further copy's energy is listed between such a row and the next."]}, "run_times": ["a search for a fragment's layers with the learned potential PET-MAD (140 atoms): 3,524 s on 16 vCPUs (AMD EPYC).", "anneals by molecular dynamics, and relaxations with a learned potential, and not DFT, 10 runs (88 to 136 atoms): 107 to 236 s each on one shared H100.", "relaxations with a learned potential, and not DFT, 10 runs (88 to 136 atoms): 1 to 3 s each on one shared H100.", "rev-vdW-DF2 relaxation of a slab in our DFT code, 40 runs (84 to 136 atoms): 23 to 387 s each on 16 vCPUs (AMD EPYC, Intel Xeon).", "rev-vdW-DF2 single point on a slab in our DFT code, with a search for lower electronic states, 11 runs (84 to 132 atoms): 16 to 232 s each on 16 vCPUs (AMD EPYC).", "r²SCAN+rVV10 single point on a slab in our DFT code, with a search for lower electronic states, 10 runs (84 to 132 atoms): 75 to 138 s each on 16 vCPUs (AMD EPYC).", "optB88-vdW single point on a slab in our DFT code, with a search for lower electronic states, 10 runs (84 to 132 atoms): 27 to 40 s each on 16 vCPUs (AMD EPYC).", "RPBE single point on a slab in our DFT code, with a search for lower electronic states, 10 runs (84 to 132 atoms): 20 to 41 s each on 16 vCPUs (AMD EPYC).", "rev-vdW-DF2 force constants of an adsorbate by finite differences in our DFT code, 9 runs (88 to 132 atoms): 195 to 242 s each on 16 vCPUs (AMD EPYC)."]}